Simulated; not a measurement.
{"film": "phosphosilicate glass with one P to eight Si", "guest": "Rh", "method": "Plane-wave PAW DFT in our DFT code, at Γ, in fixed periodic cells with one added atom of the guest. Many starts were proposed by a learned potential, and r²SCAN found every structure here, with a cutoff of 330 eV, coarse grids and a held total spin. Energies are single points at those structures, with a free spin and the program's search for lower electronic states, in r²SCAN, r²SCAN+rVV10 and PBEsol at 570 eV, and in HSE06 and DD-PBE0 at 510 eV. (The cutoffs are smooth, and the program's warnings quote their upper ends, 10% higher.) Another method may prefer another site, spin or path than r²SCAN's. DD-PBE0 is PBE0 with 1/ε∞ of exact exchange, here 0.46. A full shell with a wide gap was tested for a magnetic state only in r²SCAN. There is no spin–orbit coupling, and no thermal or zero-point term. A cell's highest filled and lowest empty Kohn–Sham levels are given where they lie at the guest, shifted for its images, which can put them outside the gap.", "cells": "The film is modelled by 5 periodic cells, with no surface, which were chosen from 12 for a low energy and a wide gap. Each was built from chosen groups, with no dangling bond, by Wooten, Winer and Weaire's bond switching on our own rough springs, at a chosen 2.2 g/cm³, so its chemistry is assumed, and a deposited film has more defects. The learned potential PET-MAD-S 1.6 then relaxed each, with or without a brief anneal, and kept whichever of 50 or more local disturbances lowered it, and r²SCAN+rVV10 relaxed it to zero stress. This record uses 3 of them.", "check_against_measurements": "We found no measured energy of solution or charge level to check these against. Ten ions' bonds in silica, two silicate glasses and As₂Se₃ were a mean of 3.7% from those in X-ray absorption, and mostly too long, which missed our mark of 3%. The measured ions have compensating charges nearby, which these lack, and six are in a glass of another composition.", "known_errors": "Cells scatter by a median 0.14 eV, and in 10 trials another seed's first search moved the stablest energy by a mean of 0.15 eV (each about 6% of a typical one), and at worst by 0.65 eV. In cells four times as large, 9 energies at charge +1 moved by a mean of 0.02 eV (about 1%), 16 at +2 by 0.10 eV (2%), and 10 at higher charges by 0.25 eV (5%), and at worst by 0.53 eV. About a tenth of charged sites have a potential that is centred away from the guest, and can be further off. VASP's r²SCAN, at the same structures, differed from 21 energies of solution by a mean of 0.04 eV (1.5%). A search twice as hard found a site over 0.1 eV lower for 16 of 81 charges, and ended that much higher for 3. Real films have rarer and deeper sites, and other defects, than a few small cells do, and their density may differ.", "film_alone": {"atoms_in_a_cell": {"Si": 32, "P": 4, "O": 74}, "density_g_per_cm3": 2.31, "r²SCAN_permittivity_at_Γ_as_a_median_of_three_cells": {"static": 4.0, "optical": 2.19}, "gap_at_Γ_eV": {"r²SCAN": 6.0, "r²SCAN+rVV10": 5.88, "PBEsol": 5.3, "HSE06": 7.1, "DD-PBE0": 10.04}}, "definitions": "An energy of solution is that of moving one atom from its own crystal (fcc Rh, relaxed in each semilocal method on a dense mesh), or from the vacuum, to the lowest site found in a cell. Any electrons go to or from the middle of that method's gap. A real contact sets another Fermi level, and each eV higher adds the charge × 1 eV, so a negative energy needn't mean that the metal dissolves. A charge is the whole cell's, and needn't be the guest's oxidation state. Its images are corrected by Kumagai and Oba's scheme. Charges from −1 to +3 were tried. A learned potential relaxed over 100 starts in a cell, in its voids and its bonds, and at each charge r²SCAN relaxed the lowest few and some others. In cell 1 r²SCAN also started from low sites found there for Ca. The guest replaces no atom, so a slow reaction with the film could end lower. A charge has values only if r²SCAN leaves no loose electron, hole or spin in the film in at least half of the cells, though the film's own bonds may take up or give a pair of electrons. A level under 0 or over the gap lies in a band. Two of the film's atoms count as bonded up to 0.33 Å over their covalent radii's sum, unless both are Si, Ge, B or P and they share two or more N, O or C neighbours. A bond is listed as broken or made only if their distance also changes by over 0.5 Å, and a metal's contacts with metals, Si or Ge aren't listed.", "stablest_charge_at_mid-gap": {"r²SCAN": "0", "r²SCAN+rVV10": "+1", "PBEsol": "0", "HSE06": "+1", "DD-PBE0": "+1"}, "its_mean_energy_of_solution_eV": {"from_its_crystal": {"r²SCAN": 3.19, "r²SCAN+rVV10": 3.18, "PBEsol": 3.73}, "from_the_free_atom": {"r²SCAN": -2.22, "r²SCAN+rVV10": -2.61, "PBEsol": -2.95, "HSE06": -2.03, "DD-PBE0": -2.49}}, "references'_moments_μB": {"the_free_atom": 3.0}, "mean_charge_levels_over_the_valence_edge_eV": {"r²SCAN": {"+3/+2": -1.02, "+2/+1": 0.84, "+1/0": 2.98, "0/−1": 3.93}, "r²SCAN+rVV10": {"+3/+2": -1.03, "+2/+1": 0.85, "+1/0": 2.99, "0/−1": 3.91}, "PBEsol": {"+3/+2": -0.97, "+2/+1": 0.99, "+1/0": 2.05, "0/−1": 3.25}, "HSE06": {"+3/+2": -0.4, "+2/+1": 1.64, "+1/0": 4.0, "0/−1": 4.84}, "DD-PBE0": {"+3/+2": 0.97, "+2/+1": 3.23, "+1/0": 6.35, "0/−1": 6.89}}, "methods_agree_on": {"the_stablest_charge": false, "the_sign_from_its_crystal": true, "the_sign_from_the_free_atom": true}, "by_charge": {"−1": {"mean_from_its_crystal_eV": {"r²SCAN": 4.12, "r²SCAN+rVV10": 4.19, "PBEsol": 4.32}, "mean_from_the_free_atom_eV": {"r²SCAN": -1.29, "r²SCAN+rVV10": -1.6, "PBEsol": -2.35, "HSE06": -0.28, "DD-PBE0": 0.71}, "r²SCAN_lowest_sites": {"cell 1": {"charge_correction_in_that_eV": 0.37, "film's_bonds_changed": {"broken": {"P–O": 1}}, "neighbours_Å": "O 2.05, P 2.11, O 2.24, O 2.36", "guest's_Bader_charge_e": 0.22, "cell's_moment_μB": 0, "highest_filled_level": {"over_the_film's_valence_edge_eV": 3.95, "share_on_the_guest": 0.83}, "lowest_empty_level": {"over_the_film's_valence_edge_eV": 6.34, "share_on_the_guest": 0.45}, "atoms_within_3.6_Å_of_the_guest_xyz": "O 1.61 -1.21 0.40; P -0.49 -1.06 -1.76; O -1.70 1.41 -0.32; O 0.42 1.40 1.84; Si -1.00 2.62 -1.19; Si 1.10 2.66 1.03; O 0.32 3.02 -0.36; O -0.71 -2.62 -1.45; Si -3.01 0.67 0.33; O 0.79 -1.15 -2.78; O -1.62 -0.62 -2.64; O -3.12 -0.83 -0.23; P 2.79 -1.69 -0.41; O -2.78 0.55 1.92; O -0.58 2.21 -2.69"}, "cell 2": {"from_its_crystal_eV": 4.39, "charge_correction_in_that_eV": 0.42, "film's_bonds_changed": {"broken": {"Si–O": 2}, "made": {"Si–O": 1}}, "neighbours_Å": "O 2.02, O 2.13, Si 2.15", "guest's_Bader_charge_e": -0.55, "cell's_moment_μB": 0, "highest_filled_level": {"over_the_film's_valence_edge_eV": 4.48, "share_on_the_guest": 0.83}, "atoms_within_3.6_Å_of_the_guest_xyz": "O 0.83 1.83 0.22; O -0.22 -2.11 -0.21; Si -1.86 0.89 0.61; Si 1.07 1.43 1.75; O 2.13 0.18 2.07; P 0.26 -2.97 0.90; O -1.82 2.56 0.63; O -2.38 0.48 2.14; O 1.35 -2.40 1.81; O -0.07 1.48 2.96; O -3.31 0.62 -0.20"}, "cell 3": {"from_its_crystal_eV": 4.36, "charge_correction_in_that_eV": 0.4, "film's_bonds_changed": {"broken": {"Si–O": 1}}, "neighbours_Å": "O 2.04, O 2.11, Si 2.14, O 2.63", "guest's_Bader_charge_e": -0.41, "cell's_moment_μB": 0, "highest_filled_level": {"over_the_film's_valence_edge_eV": 5.07, "share_on_the_guest": 0.83}, "atoms_within_3.6_Å_of_the_guest_xyz": "O 1.13 1.66 0.33; O -1.15 -1.74 -0.31; Si 0.77 -0.57 -1.92; O -1.13 1.07 2.12; P 2.63 1.62 0.39; O 3.15 0.20 -0.15; O 1.64 -1.99 -1.84; O -0.45 -0.96 -3.02; O -2.06 2.49 -0.03; O -2.33 0.84 -2.12; Si -2.37 1.84 1.41; O 1.70 0.39 -2.92; P -1.63 -3.11 -0.48"}}}, "0": {"mean_from_its_crystal_eV": {"r²SCAN": 3.19, "r²SCAN+rVV10": 3.22, "PBEsol": 3.73}, "mean_from_the_free_atom_eV": {"r²SCAN": -2.22, "r²SCAN+rVV10": -2.57, "PBEsol": -2.95, "HSE06": -1.58, "DD-PBE0": -1.16}, "r²SCAN_lowest_sites": {"cell 2": {"from_its_crystal_eV": 3.27, "film's_bonds_changed": {"broken": {"Si–O": 2}, "made": {"Si–O": 1}}, "neighbours_Å": "O 1.96, O 2.08, Si 2.21", "guest's_Bader_charge_e": 0.01, "cell's_moment_μB": 1.0, "guest's_Hirshfeld_moment_μB": 0.89, "highest_filled_level": {"over_the_film's_valence_edge_eV": 2.13, "share_on_the_guest": 0.71}, "lowest_empty_level": {"over_the_film's_valence_edge_eV": 3.85, "share_on_the_guest": 0.8}, "atoms_within_3.6_Å_of_the_guest_xyz": "O 0.94 1.60 0.62; O -0.21 -2.07 0.17; Si -1.82 0.91 0.86; Si 1.22 1.50 2.19; O -1.72 2.55 0.92; P 0.27 -2.95 1.26; O -2.21 0.37 2.36; O -3.23 0.62 0.05; O 2.11 0.18 2.53; O -0.90 -0.28 -3.18; O 1.35 -2.35 2.16; O 1.50 0.68 -3.09; O -0.05 1.52 3.22"}, "cell 3": {"from_its_crystal_eV": 3.0, "film's_bonds_changed": {"broken": {"Si–O": 1}}, "neighbours_Å": "O 2.02, O 2.08, Si 2.19", "guest's_Bader_charge_e": 0.1, "cell's_moment_μB": 1.0, "guest's_Hirshfeld_moment_μB": 0.92, "highest_filled_level": {"over_the_film's_valence_edge_eV": 2.29, "share_on_the_guest": 0.72}, "lowest_empty_level": {"over_the_film's_valence_edge_eV": 3.69, "share_on_the_guest": 0.82}, "atoms_within_3.6_Å_of_the_guest_xyz": "O 1.06 1.71 0.19; O -1.08 -1.77 -0.24; Si 0.81 -0.64 -1.94; O -1.17 1.07 2.27; O -2.10 0.78 -1.83; O 3.01 0.16 0.00; P 2.56 1.65 0.41; O 1.65 -2.02 -1.70; O -0.46 -1.01 -2.95; O -2.03 2.45 0.14; O 1.71 0.38 -2.84; Si -2.42 1.87 1.60; Si -1.94 -0.40 -2.92; Si -2.16 2.37 -1.48; P -1.62 -3.13 -0.37"}}}, "+1": {"mean_from_its_crystal_eV": {"r²SCAN": 3.21, "r²SCAN+rVV10": 3.18, "PBEsol": 4.33}, "mean_from_the_free_atom_eV": {"r²SCAN": -2.2, "r²SCAN+rVV10": -2.61, "PBEsol": -2.34, "HSE06": -2.03, "DD-PBE0": -2.49}, "r²SCAN_lowest_sites": {"cell 1": {"charge_correction_in_that_eV": 0.38, "film's_bonds_changed": "none", "neighbours_Å": "O 2.21, O 2.43, O 2.46", "guest's_Bader_charge_e": 0.77, "cell's_moment_μB": 2.0, "guest's_Hirshfeld_moment_μB": 1.84, "highest_filled_level": {"over_the_film's_valence_edge_eV": 1.41, "share_on_the_guest": 0.88}, "lowest_empty_level": {"over_the_film's_valence_edge_eV": 3.2, "share_on_the_guest": 0.9}, "atoms_within_3.6_Å_of_the_guest_xyz": "O 0.39 2.06 -0.68; O -1.02 -2.05 0.81; O 2.22 -1.02 0.28; O 1.82 0.89 1.95; O -1.56 -1.79 -1.63; O -2.20 -0.17 2.13; Si -1.56 -1.66 2.32; Si 2.98 -0.11 1.43; Si -1.59 -2.91 -0.45; O -1.00 0.18 -3.31; Si 2.94 -1.50 -1.11; P 0.37 3.07 -1.77; Si -3.12 0.99 1.48; O -3.53 0.69 -0.07"}, "cell 2": {"from_its_crystal_eV": 3.31, "charge_correction_in_that_eV": 0.37, "film's_bonds_changed": "none", "neighbours_Å": "O 2.19, O 2.28, O 2.50, O 2.54", "guest's_Bader_charge_e": 0.75, "cell's_moment_μB": 2.0, "guest's_Hirshfeld_moment_μB": 1.82, "highest_filled_level": {"over_the_film's_valence_edge_eV": 1.49, "share_on_the_guest": 0.88}, "lowest_empty_level": {"over_the_film's_valence_edge_eV": 3.41, "share_on_the_guest": 0.9}, "atoms_within_3.6_Å_of_the_guest_xyz": "O -1.26 -0.44 -1.73; O 1.14 0.38 1.94; O -1.90 -1.28 0.98; O -1.04 2.29 -0.35; O -0.57 -2.89 -0.61; O 0.86 1.98 -2.16; Si -2.47 -0.19 2.06; Si -0.62 2.55 -1.90; O -2.78 1.17 1.27; Si 0.32 -0.23 3.25; Si -2.00 -2.64 0.11; O -1.25 0.03 3.10; P -2.08 0.27 -2.74; Si 2.70 0.96 1.96; Si -2.42 2.51 0.51"}, "cell 3": {"from_its_crystal_eV": 2.92, "charge_correction_in_that_eV": 0.35, "film's_bonds_changed": {"broken": {"Si–O": 1}, "made": {"Si–O": 1}}, "neighbours_Å": "O 2.17, O 2.24, O 2.31, O 2.43, O 2.67", "guest's_Bader_charge_e": 0.75, "cell's_moment_μB": 2.0, "guest's_Hirshfeld_moment_μB": 1.78, "highest_filled_level": {"over_the_film's_valence_edge_eV": 2.24, "share_on_the_guest": 0.86}, "lowest_empty_level": {"over_the_film's_valence_edge_eV": 4.2, "share_on_the_guest": 0.85}, "atoms_within_3.6_Å_of_the_guest_xyz": "O -1.29 -0.21 1.73; O 1.64 -0.08 1.52; O 1.41 0.76 -1.66; O -0.40 2.40 0.14; O -0.63 -0.64 -2.52; Si 0.48 0.47 -2.98; P 2.55 1.08 1.52; P -1.20 -1.22 2.80; Si 3.00 0.61 -1.32; Si 0.89 3.26 0.62; O -1.63 -3.04 0.14; O 1.82 2.45 1.70; O 1.08 -3.32 0.03; O 0.18 -1.93 2.94; Si -1.92 2.97 0.36; O 3.32 1.26 0.17; O -2.98 1.96 -0.29"}}}, "+2": {"mean_from_its_crystal_eV": {"r²SCAN": 5.37, "r²SCAN+rVV10": 5.27, "PBEsol": 5.99}, "mean_from_the_free_atom_eV": {"r²SCAN": -0.04, "r²SCAN+rVV10": -0.52, "PBEsol": -0.69, "HSE06": -0.12, "DD-PBE0": -0.7}, "r²SCAN_lowest_sites": {"cell 1": {"charge_correction_in_that_eV": 1.58, "film's_bonds_changed": "none", "neighbours_Å": "O 2.03, O 2.07, O 2.16, O 2.17", "guest's_Bader_charge_e": 1.13, "cell's_moment_μB": 1.0, "guest's_Hirshfeld_moment_μB": 0.91, "highest_filled_level": {"over_the_film's_valence_edge_eV": -1.31, "share_on_the_guest": 0.67}, "lowest_empty_level": {"over_the_film's_valence_edge_eV": 0.03, "share_on_the_guest": 0.84}, "atoms_within_3.6_Å_of_the_guest_xyz": "O -1.26 -1.20 -1.03; O 1.10 1.13 1.34; O -1.65 1.28 0.53; O 1.59 -0.94 -1.14; O -0.27 2.41 -1.40; P 0.52 0.76 2.68; P -1.58 -0.46 -2.30; Si -1.79 2.08 -0.97; O 0.38 -0.76 2.81; O -0.23 -0.16 -3.02; Si 1.36 -0.61 -2.77; O -2.29 0.90 -1.99; O -0.92 1.36 2.92; Si 2.75 -1.92 -0.39; O -0.37 -2.93 1.68; P -2.19 1.72 2.01"}, "cell 2": {"from_its_crystal_eV": 5.77, "charge_correction_in_that_eV": 1.51, "film's_bonds_changed": {"broken": {"Si–O": 1}, "made": {"Si–O": 1}}, "neighbours_Å": "O 2.05, O 2.26, O 2.36, O 2.37, O 2.41", "guest's_Bader_charge_e": 1.28, "cell's_moment_μB": 3.0, "guest's_Hirshfeld_moment_μB": 2.45, "lowest_empty_level": {"over_the_film's_valence_edge_eV": -0.01, "share_on_the_guest": 0.8}, "atoms_within_3.6_Å_of_the_guest_xyz": "O -0.24 1.02 1.76; O 1.37 -0.14 -1.79; O -1.05 -0.64 -2.01; O 0.81 -2.08 0.78; O -2.36 -0.51 0.07; Si -2.57 -0.20 -1.54; Si 0.23 -0.34 -3.00; P 0.21 0.64 3.15; O 1.07 -0.65 3.08; Si 1.07 -2.15 2.43; O 3.40 0.44 -0.32; Si 3.02 -0.36 -1.69; Si -3.05 -1.41 1.26"}, "cell 3": {"from_its_crystal_eV": 4.63, "charge_correction_in_that_eV": 1.51, "film's_bonds_changed": {"broken": {"Si–O": 1}, "made": {"Si–O": 1}}, "neighbours_Å": "O 2.02, O 2.02, O 2.13, O 2.38, O 2.68", "guest's_Bader_charge_e": 1.19, "cell's_moment_μB": 1.0, "guest's_Hirshfeld_moment_μB": 0.91, "highest_filled_level": {"over_the_film's_valence_edge_eV": -0.87, "share_on_the_guest": 0.75}, "lowest_empty_level": {"over_the_film's_valence_edge_eV": 0.69, "share_on_the_guest": 0.67}, "atoms_within_3.6_Å_of_the_guest_xyz": "O -1.24 -0.32 1.55; O 1.47 -0.05 1.38; O 1.25 0.63 -1.61; O -0.52 2.32 0.09; O -0.80 -0.63 -2.47; P 2.43 1.11 1.45; Si 0.34 0.42 -3.01; P -1.24 -1.30 2.69; Si 2.90 0.55 -1.37; O 1.68 2.45 1.62; Si 0.75 3.26 0.53; O 3.21 1.24 0.11; O -1.70 -3.03 0.02; O 0.99 -3.34 -0.07; O 0.12 -2.00 2.88; Si -2.05 2.94 0.30"}}}, "+3": {"mean_from_its_crystal_eV": {"r²SCAN": 9.38, "r²SCAN+rVV10": 9.24, "PBEsol": 9.61}, "mean_from_the_free_atom_eV": {"r²SCAN": 3.98, "r²SCAN+rVV10": 3.45, "PBEsol": 2.93, "HSE06": 3.83, "DD-PBE0": 3.35}, "r²SCAN_lowest_sites": {"cell 1": {"charge_correction_in_that_eV": 3.3, "film's_bonds_changed": {"broken": {"Si–O": 1}, "made": {"Si–O": 1}}, "neighbours_Å": "O 1.88, O 2.10, O 2.21, O 2.29, O 2.54", "guest's_Bader_charge_e": 1.51, "cell's_moment_μB": 2.0, "guest's_Hirshfeld_moment_μB": 1.45, "lowest_empty_level": {"over_the_film's_valence_edge_eV": -1.7, "share_on_the_guest": 0.56}, "atoms_within_3.6_Å_of_the_guest_xyz": "O -1.73 0.27 0.68; O 0.37 1.89 -0.83; O -0.52 -2.05 0.63; O 2.20 -0.65 -0.05; O -1.08 -1.51 -1.73; O 1.92 1.14 1.71; Si -1.27 -2.77 -0.70; Si 3.06 0.10 1.20; Si -2.85 1.52 0.75; Si -0.74 -2.47 2.23; O 0.40 -1.72 3.02; P 0.40 2.99 -1.87"}, "cell 2": {"from_its_crystal_eV": 9.35, "charge_correction_in_that_eV": 3.05, "film's_bonds_changed": {"broken": {"Si–O": 1}, "made": {"Si–O": 1}}, "neighbours_Å": "O 1.80, O 2.00, O 2.07, O 2.32", "guest's_Bader_charge_e": 1.42, "cell's_moment_μB": 2.0, "guest's_Hirshfeld_moment_μB": 1.4, "lowest_empty_level": {"over_the_film's_valence_edge_eV": -1.55, "share_on_the_guest": 0.67}, "atoms_within_3.6_Å_of_the_guest_xyz": "O -1.05 -0.67 1.31; O 1.58 -1.08 0.57; O 0.96 0.46 -1.78; O -1.31 1.38 -1.32; Si -0.47 0.74 -2.61; Si -0.61 -1.62 2.63; P 2.18 -2.27 -0.21; O -1.05 -0.67 -3.01; O 1.92 -2.00 -1.72; Si 2.15 -0.53 -2.43; O 0.54 -0.81 3.35"}, "cell 3": {"from_its_crystal_eV": 9.02, "charge_correction_in_that_eV": 3.4, "film's_bonds_changed": {"broken": {"Si–O": 2}, "made": {"Si–O": 2}}, "neighbours_Å": "O 1.86, O 2.04, O 2.06, O 2.36, O 2.68", "guest's_Bader_charge_e": 1.48, "cell's_moment_μB": 2.0, "guest's_Hirshfeld_moment_μB": 1.48, "lowest_empty_level": {"over_the_film's_valence_edge_eV": -1.31, "share_on_the_guest": 0.58}}}}}, "run_times": ["the guest's starting places, by geometry alone, 3 runs: 10 to 11 s each on 4 vCPUs (AMD EPYC, Intel Xeon).", "relaxations with a learned potential, and not DFT, 30 runs (111 atoms): 6 to 31 s each on one shared H100.", "relaxations at each charge, in r²SCAN at the searches' cutoff, in our DFT code, 3 runs (111 atoms): 278 to 313 s each on one H100.", "relaxations at each charge, in r²SCAN at the searches' cutoff, in our DFT code, 7 runs (111 atoms): 107 to 1,120 s each on 4 vCPUs (AMD EPYC 9755).", "single points in r²SCAN, then r²SCAN+rVV10, then PBEsol, with the search for lower states, in our DFT code, 18 runs (110 to 111 atoms): 50 to 784 s each on 8 vCPUs (AMD EPYC, AMD EPYC 9755, Intel Xeon).", "single points in HSE06, then DD-PBE0, with the search for lower states, in our DFT code, 3 runs (110 atoms): 14 to 17 s each on one H200.", "relaxations of the film with the guest taken out, in r²SCAN at the searches' cutoff, in our DFT code, 3 runs (110 atoms): 294 to 536 s each on 4 vCPUs (AMD EPYC 9755).", "single points in HSE06, then DD-PBE0, with the search for lower states, in our DFT code, 15 runs (111 atoms): 34 to 51 s each on one H100.", "single points in r²SCAN, with the search for lower states, in our DFT code, 2 runs (110 atoms): 123 to 177 s each on 8 vCPUs (AMD EPYC 9755).", "the free atom in r²SCAN, in our DFT code (1 atoms): 34 s on 8 vCPUs (AMD EPYC).", "the free atom in r²SCAN+rVV10, in our DFT code (1 atoms): 91 s on 8 vCPUs (Intel Xeon).", "the free atom in PBEsol, in our DFT code (1 atoms): 21 s on 8 vCPUs (AMD EPYC).", "the free atom in HSE06, in our DFT code (1 atoms): 59 s on 8 vCPUs (Intel Xeon).", "the free atom in DD-PBE0, in our DFT code (1 atoms): 56 s on 8 vCPUs (AMD EPYC).", "the guest's own crystal, relaxed in r²SCAN, in our DFT code (1 atoms): 12 s on 8 vCPUs (AMD EPYC).", "the guest's own crystal, relaxed in r²SCAN+rVV10, in our DFT code (1 atoms): 25 s on 8 vCPUs (Intel Xeon).", "the guest's own crystal, relaxed in PBEsol, in our DFT code (1 atoms): 13 s on 8 vCPUs (AMD EPYC)."]}